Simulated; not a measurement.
{"reaction": "Lu(NEt2)3 → LuH(NEt2)2 + EtN=CHMe", "what": "β-Hydride elimination from NEt2 in tris(diethylamido)lutetium, in the gas", "ligands": {"NEt2": "diethylamido"}, "about": "Each species is calculated as one uncharged molecule in vacuum, in its lowest form found, whatever its form in a real solid, liquid or vapour. Molecules are chosen to fill series, and some have never been made.", "series": ["β-Hydride elimination from NEt2 in M(NEt2)3, in the gas", "β-Hydride elimination from X in LuX3, in the gas"], "method": {"program": "The DFT code, in Gaussian basis sets, with all electrons and scalar relativity (X2C).", "structures": "Shapes, conformers and spins were searched with the learned potential OrbMol-v2. The lowest few of each spin were then relaxed in PBE0-D3(BJ), which also gave the harmonic vibrations. That used x2c-TZVPPall on C and H, and the energies' basis on other atoms.", "energies": "Single points on those structures, each with a search for lower electronic states, in x2c-TZVPPall (quadruple zeta from K on) with added diffuse functions, and with no counterpoise correction. Open shells are unrestricted, and so is a singlet where that lowers it. Each species has the spin that is lowest in ωB97M-V, which is the main method. ωB97M(2) is a double hybrid.", "thermal_terms": "An ideal gas at 1 bar, of rigid rotors with PBE0-D3(BJ)'s unscaled harmonic vibrations. The entropy of modes under about 100 cm⁻¹ is damped by Grimme's formula. Only one conformer counts, so entropies and free energies of floppy molecules are rough. All the methods share these terms, and the spin–orbit shift.", "charges_and_bond_orders": "Intrinsic charges and spin populations come from the DFT code's own form of intrinsic atomic orbitals, and bond orders are Wiberg–Mayer indices in similar orbitals.", "spin_orbit_coupling": "Its shift is that of self-consistent two-component PBE0, in a triple-zeta basis with spin–orbit core potentials on heavy atoms. A light degenerate radical has its first-order lowering instead, and a free F, Cl or Br atom has its hydride's shift plus that lowering (an atom's from the DFT code's built-in PBE atom)."}, "check_against_measurements": "This kind of step is unchecked, as the check had no such case. On 16 measured enthalpies of reductive elimination (of H2, CH4, SiH4 or a halogen, mostly from groups 13 and 14), ωB97M-V is off by a mean of 11 kJ/mol (3.7%), and passes the marks that were set beforehand.", "check_of_the_search": "Of 139 random reactions that were searched again, with 2.5 times the effort and other random starts, 0 of 263 species and 2 of 32 saddles came out over 4 kJ/mol lower. The largest fall in a barrier was 41 kJ/mol (13%). The reaction enthalpies moved by a mean of 0.1 kJ/mol (0.04%). That leaves out 1 whose repeat hadn't ended.", "products_less_reactants": {"enthalpy_at_298_K_kJ_per_mol": {"ωB97M-V": 174.0, "PBE0-D3(BJ)": 183.9, "r²SCAN-D4": 181.2, "ωB97M(2)": 178.5}, "agreement": "The 4 values agree on its sign. They span 10 kJ/mol, or 6% of ωB97M-V's.", "its_parts_kJ_per_mol": {"ωB97M-V electronic energy": 193.4, "spin–orbit shift": -0.2, "PBE0-D3(BJ) zero-point energy": -19.6, "heating to 298 K": 0.3}, "PBE0-D3(BJ)_entropy_at_298_K_J_per_mol_K": 198, "ωB97M-V_Gibbs_energy_at_1_bar_kJ_per_mol": {"298 K": 115, "500 K": 71, "700 K": 28}, "D3(BJ)_dispersion's_part_of_PBE0's_value_kJ_per_mol": 28.4}, "barrier": {"path": "One step, in the reactant's spin, in which a hydrogen moves from the ligand's β carbon to the centre, through a four-membered ring. No other mechanism was searched, and one may be faster.", "search": "It's the lowest found in 48 tries with the learned potential OrbMol-v2, refined in PBE0-D3(BJ). It was followed downhill to both sides in PBE0-D3(BJ) too.", "check_against_measurements": "This reaction counts as unchecked, as the check had too few cases like it. A check on 9 measured activation energies (of β-hydride elimination from alkyls of B, Al and Ga, and of the decay of SiH4, Si2H6 and GeH4) missed its marks, as only 5 gave a saddle in PBE0. With ωB97M-V added for such saddles, 9 of the same cases give one, and ωB97M-V is off by a mean of 10 kJ/mol (6.3%), and most on Si2H6, whose saddle lies under its products. Its changes between like molecules are 83% off, and too few are clear for a verdict.", "notes": ["In enthalpy the saddle lies below the separate products, so parting those takes more than this barrier."], "from_the_separate_reactants_to_the_saddle_without_tunnelling": {"enthalpy_at_298_K_kJ_per_mol": {"ωB97M-V": 81.6, "PBE0-D3(BJ)": 86.8, "r²SCAN-D4": 77.3, "ωB97M(2)": 84.2}, "agreement": "The 4 values agree on its sign. They span 9 kJ/mol, or 12% of ωB97M-V's.", "its_parts_kJ_per_mol": {"ωB97M-V electronic energy": 96.4, "spin–orbit shift": 0.2, "PBE0-D3(BJ) zero-point energy": -14.3, "heating to 298 K": -0.7}, "PBE0-D3(BJ)_entropy_at_298_K_J_per_mol_K": -7, "ωB97M-V_Gibbs_energy_at_1_bar_kJ_per_mol": {"298 K": 84, "500 K": 85, "700 K": 86}, "D3(BJ)_dispersion's_part_of_PBE0's_value_kJ_per_mol": 0.9}, "saddle_in_PBE0-D3(BJ)": {"imaginary_wavenumber_cm⁻¹": 282, "breaking": [{"bond": "C–H", "length_Å": 2.117, "order": 0.17}, {"bond": "Lu–N", "length_Å": 2.315, "order": 0.47}], "forming": [{"bond": "Lu–H", "length_Å": 2.04, "order": 0.56}], "moving_hydrogen's_intrinsic_charge_e": -0.36, "centre's_intrinsic_charge_e": 1.0, "atoms_Å": "Lu 0.000 0.000 0.000; C 2.726 -0.907 -2.088; C 3.037 0.339 -1.284; N 1.901 0.771 -0.517; C 2.070 2.071 0.085; C 3.172 2.172 1.135; H 3.607 -1.260 -2.627; H 2.376 -1.712 -1.437; H 1.941 -0.707 -2.823; H 3.359 1.141 -1.972; H 3.911 0.134 -0.646; H 2.246 2.845 -0.685; H 1.124 2.361 0.579; H 4.154 1.984 0.699; H 3.011 1.439 1.929; H 3.191 3.167 1.584; C -0.301 2.240 -3.072; C -1.061 2.454 -1.782; N -1.550 1.186 -1.245; C -2.387 1.252 -0.261; C -3.159 0.061 0.198; H 0.033 3.194 -3.481; H 0.580 1.620 -2.892; H -0.929 1.745 -3.815; H -1.908 3.129 -1.943; H -0.409 2.940 -1.045; H -2.753 2.223 0.083; H -1.052 1.081 1.373; H -4.074 0.008 -0.402; H -3.433 0.156 1.246; H -2.615 -0.876 0.050; C -1.003 -2.433 -2.303; C -0.619 -3.088 -0.990; N -0.204 -2.127 -0.010; C 0.212 -2.744 1.220; C 0.730 -1.697 2.194; H -1.317 -3.175 -3.038; H -0.156 -1.886 -2.727; H -1.826 -1.726 -2.170; H -1.475 -3.685 -0.624; H 0.183 -3.823 -1.182; H 1.011 -3.487 1.047; H -0.612 -3.302 1.699; H 1.615 -1.186 1.789; H 1.033 -2.131 3.147; H -0.042 -0.949 2.435"}}, "rates": {"method": "Transition-state theory for this one path, with no tunnelling or recrossing. It's capped where the step or its reverse would outrun the collisions of hard spheres 5 Å across. It's the forward rate alone, in the high-pressure limit, so a small molecule at a reactor's pressure can be far slower, and a surface far faster. The rates aren't checked against measurements, and an error of 10 kJ/mol changes one 8-fold at 300 °C. The methods share their entropies, whose error can be tenfold too, and isn't in the spread.", "200 °C": {"log10_of_the_rate_per_s": {"ωB97M-V": 1.2, "PBE0-D3(BJ)": 0.1, "r²SCAN-D4": 0.4, "ωB97M(2)": 0.7}, "spread_across_methods_in_powers_of_ten": 1.1, "in_ωB97M-V": {"set_by": "the products' parting", "ΔH_kJ_per_mol": 173, "log10_of_the_prefactor_of_exp(−ΔH/RT)_per_s": 20.3}}, "300 °C": {"log10_of_the_rate_per_s": {"ωB97M-V": 4.6, "PBE0-D3(BJ)": 3.7, "r²SCAN-D4": 3.9, "ωB97M(2)": 4.2}, "spread_across_methods_in_powers_of_ten": 0.9, "in_ωB97M-V": {"set_by": "the products' parting", "ΔH_kJ_per_mol": 173, "log10_of_the_prefactor_of_exp(−ΔH/RT)_per_s": 20.3}}, "400 °C": {"log10_of_the_rate_per_s": {"ωB97M-V": 6.5, "PBE0-D3(BJ)": 6.1, "r²SCAN-D4": 6.5, "ωB97M(2)": 6.3}, "spread_across_methods_in_powers_of_ten": 0.4, "in_ωB97M-V": {"set_by": "the saddle", "ΔH_kJ_per_mol": 82, "log10_of_the_prefactor_of_exp(−ΔH/RT)_per_s": 12.8}}}, "species": [{"species": "Lu(NEt2)3", "name": "tris(diethylamido)lutetium", "formula": "C12H30LuN3", "spin": "singlet", "starts_relaxed": {"by the learned potential": 52, "by DFT, until clearly higher": 2}, "in_PBE0-D3(BJ)": {"bonds_to_the_centre": [{"ligand": "NEt2", "count": 3, "distances_Å": {"Lu–N": 2.134}, "bond_order": 0.83, "relaxed_force_constant_N_per_m": 215, "ligand's_intrinsic_charge_e": -0.37}], "angles_degrees": {"N–Lu–N": [109, 115, 116]}, "centre's_charge_e": {"intrinsic": 1.1, "Bader": 2.06}, "dipole_moment_D": 3.36, "highest_filled_level_eV": -5.18, "orbital_gap_eV": 4.41, "zero_point_energy_kJ_per_mol": 1080.7, "entropy_at_298_K_J_per_mol_K": 682, "strongest_harmonic_infrared_bands_[cm⁻¹,km/mol]": [[1195, 259], [1226, 195], [2920, 204], [2927, 714], [2936, 205]], "atoms_Å": "Lu 0.000 0.000 0.000; C 2.446 -0.581 -1.349; C 2.913 0.526 -0.413; N 1.813 1.075 0.333; C 2.224 2.176 1.156; C 1.073 2.757 1.952; H 3.264 -0.990 -1.944; H 2.019 -1.431 -0.795; H 1.712 -0.200 -2.079; H 3.414 1.301 -1.019; H 3.698 0.113 0.247; H 3.020 1.865 1.856; H 2.675 2.977 0.542; H 0.647 2.008 2.625; H 0.273 3.106 1.295; H 1.404 3.601 2.561; C -0.963 2.541 -1.635; C -1.978 2.379 -0.516; N -1.790 1.131 0.179; C -2.889 0.794 1.052; C -2.991 1.651 2.308; H -1.093 3.485 -2.167; H 0.063 2.529 -1.248; H -1.073 1.736 -2.372; H -2.993 2.427 -0.946; H -1.899 3.254 0.151; H -2.782 -0.253 1.360; H -3.846 0.858 0.504; H -2.076 1.568 2.900; H -3.832 1.335 2.931; H -3.136 2.705 2.064; C -1.432 -2.311 -0.921; C -1.025 -2.765 0.475; N -0.182 -1.795 1.122; C 0.320 -2.276 2.379; C 1.126 -1.225 3.114; H -2.056 -3.049 -1.424; H -0.548 -2.179 -1.566; H -2.018 -1.380 -0.899; H -1.941 -2.969 1.057; H -0.510 -3.738 0.382; H 0.944 -3.175 2.234; H -0.513 -2.602 3.027; H 1.955 -0.866 2.501; H 1.533 -1.623 4.046; H 0.500 -0.364 3.363"}}, {"species": "LuH(NEt2)2", "name": "bis(diethylamido)hydridolutetium", "formula": "C8H21LuN2", "spin": "singlet", "starts_relaxed": {"by the learned potential": 60, "by DFT, until clearly higher": 2}, "in_PBE0-D3(BJ)": {"bonds_to_the_centre": [{"ligand": "H", "count": 1, "distances_Å": {"Lu–H": 1.973}, "bond_order": 0.76, "relaxed_force_constant_N_per_m": 117, "ligand's_intrinsic_charge_e": -0.42}, {"ligand": "NEt2", "count": 2, "distances_Å": {"Lu–N": 2.115}, "bond_order": 0.88, "relaxed_force_constant_N_per_m": 226, "ligand's_intrinsic_charge_e": -0.35}], "angles_degrees": {"H–Lu–N": [115, 116], "N–Lu–N": [115]}, "centre's_charge_e": {"intrinsic": 1.11, "Bader": 2.02}, "dipole_moment_D": 3.82, "highest_filled_level_eV": -5.56, "orbital_gap_eV": 4.69, "zero_point_energy_kJ_per_mol": 733.1, "entropy_at_298_K_J_per_mol_K": 550, "strongest_harmonic_infrared_bands_[cm⁻¹,km/mol]": [[518, 193], [1436, 364], [2931, 255], [2941, 351], [2953, 194]], "atoms_Å": "Lu 0.000 0.000 0.000; H -1.375 -1.375 0.333; C 3.428 -0.295 0.863; C 3.164 -0.787 -0.544; N 1.773 -0.719 -0.901; C 1.542 -1.235 -2.229; C 0.107 -1.002 -2.678; H 3.071 0.729 0.996; H 2.917 -0.923 1.597; H 4.495 -0.318 1.091; H 3.532 -1.823 -0.634; H 3.774 -0.200 -1.253; H 2.214 -0.750 -2.958; H 1.760 -2.313 -2.292; H -0.064 -1.364 -3.692; H -0.130 0.075 -2.707; H -0.620 -1.521 -2.038; C 0.222 2.806 -0.453; C 0.455 2.753 1.052; N 0.282 1.415 1.545; C 0.437 1.315 2.968; C 0.229 -0.108 3.445; H -0.804 2.495 -0.707; H 0.951 2.187 -0.999; H 0.331 3.813 -0.854; H 1.466 3.145 1.260; H -0.244 3.456 1.537; H -0.276 1.978 3.486; H 1.439 1.658 3.280; H 0.332 -0.184 4.529; H -0.766 -0.471 3.173; H 0.968 -0.782 3.001"}}, {"species": "EtN=CHMe", "name": "N-ethylethanimine", "formula": "C4H9N", "smiles": "CC=NCC", "spin": "singlet"}], "run_times": ["search over shapes, conformers and spins, with the learned potential OrbMol-v2, 3 runs (14 to 46 atoms): 39 to 489 s each on 4 vCPUs (AMD EPYC, Intel Xeon).", "PBE0-D3(BJ) relaxations and vibrations, in the DFT code, 2 runs (32 to 46 atoms): 636 to 1,466 s each on 16 vCPUs (AMD EPYC).", "single points in four functionals, with PBE0's charges and bond orders, in the DFT code, 3 runs (32 to 46 atoms): 208 to 549 s each on 16 vCPUs (AMD EPYC).", "PBE0-D3(BJ) relaxations and vibrations, in the DFT code (14 atoms): 23 s on 4 vCPUs (AMD EPYC).", "single points in four functionals, with PBE0's charges and bond orders, in the DFT code (14 atoms): 47 s on 4 vCPUs (AMD EPYC).", "PBE0 single points without and with spin–orbit coupling, in the DFT code, 3 runs (32 to 46 atoms): 37 to 74 s each on 16 vCPUs (AMD EPYC).", "PBE0 single points without and with spin–orbit coupling, in the DFT code (14 atoms): 5 s on 4 vCPUs (AMD EPYC).", "search for the saddle point, with the learned potential OrbMol-v2 (46 atoms): 1,493 s on 4 vCPUs (Intel Xeon).", "PBE0-D3(BJ) saddle search and vibrations, in the DFT code (46 atoms): 2,567 s on 16 vCPUs (AMD EPYC)."]}